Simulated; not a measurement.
{"series": "Adatoms on monolayer MoS₂", "what_changes": "the adatom", "about": "These values are gathered from the members' own records, and the series may have further members that aren't given here. A pair of members is compared in the methods that have both. The methods disagree on it if two put it in opposite orders, each by more than any stated margin, and it's otherwise too close to tell if one is within that margin. Signs are counted likewise. A percentage is null where the mean size is within the margin. Agreement between methods doesn't show that they're right.", "quantities": [{"quantity": "barrier for hopping, in the easiest direction, in eV", "methods_and_checks": ["Plane-wave PAW in the DFT code. Sites and paths were searched on a learned potential that was corrected to each member's first method, and were converged in every semilocal one, while any hybrid's values are single points. A barrier for hopping is the highest saddle on the lowest route that was found from the adatom's lowest site to a copy of it, less that site's energy. On flat faces, mostly of metals, r²SCAN+rVV10's barriers have a median error of 26% against 87 measurements, which misses our mark of 20%. Only 9 of them weren't on metals."], "members": [{"member": "H", "note": "Its own record lists a doubt.", "r²SCAN+rVV10": 0.4, "rev-vdW-DF2": 0.322, "PBEsol": 0.225, "HSE06": 0.533}, {"member": "N", "note": "Its own record lists a doubt, and the adatom is only metastable on the surface. A rearranged structure has an adsorption energy of -2.65 eV in r²SCAN+rVV10.", "r²SCAN+rVV10": 1.17, "rev-vdW-DF2": 0.979, "PBEsol": 0.823, "HSE06": 1.226}, {"member": "F", "rev-vdW-DF2": 0.477, "PBEsol": 0.558}, {"member": "Na", "note": "Its own record lists a doubt.", "r²SCAN+rVV10": 0.103, "rev-vdW-DF2": 0.072, "PBEsol": 0.073, "HSE06": 0.112}, {"member": "Al", "note": "Its own record lists a doubt.", "r²SCAN+rVV10": 0.202, "rev-vdW-DF2": 0.186, "PBEsol": 0.243, "HSE06": 0.15}, {"member": "Si", "note": "Its own record lists a doubt.", "r²SCAN+rVV10": 0.236, "rev-vdW-DF2": 0.203, "HSE06": 0.218}, {"member": "P", "r²SCAN+rVV10": 0.608, "rev-vdW-DF2": 0.48, "PBEsol": 0.338, "HSE06": 0.583}, {"member": "Cl", "r²SCAN+rVV10": 0.29, "rev-vdW-DF2": 0.231, "PBEsol": 0.26, "HSE06": 0.328}, {"member": "V", "note": "Its own record lists a doubt.", "r²SCAN+rVV10": 0.668, "HSE06": 0.557}, {"member": "Cr", "note": "Its own record lists a doubt.", "r²SCAN+rVV10": 0.259, "HSE06": 0.178}, {"member": "Mn", "note": "Its own record lists a doubt.", "r²SCAN+rVV10": 0.216, "rev-vdW-DF2": 0.453, "PBEsol": 0.654, "HSE06": 0.185}, {"member": "Fe", "r²SCAN+rVV10": 0.775, "rev-vdW-DF2": 0.771, "PBEsol": 0.86, "HSE06": 0.526}, {"member": "Ni", "note": "Its own record lists a doubt.", "r²SCAN+rVV10": 0.907, "rev-vdW-DF2": 0.829, "PBEsol": 0.912, "HSE06": 0.783}, {"member": "Cu", "r²SCAN+rVV10": 0.324, "rev-vdW-DF2": 0.222, "PBEsol": 0.337, "HSE06": 0.236}, {"member": "Zn", "r²SCAN+rVV10": 0.019, "rev-vdW-DF2": 0.01, "PBEsol": 0.036, "HSE06": 0.0}, {"member": "Ga", "note": "Its own record lists a doubt.", "r²SCAN+rVV10": 0.17, "rev-vdW-DF2": 0.109, "PBEsol": 0.158, "HSE06": 0.234}, {"member": "Ge", "note": "Its own record lists a doubt.", "r²SCAN+rVV10": 0.249, "HSE06": 0.228}, {"member": "Y", "note": "Its own record lists a doubt.", "r²SCAN+rVV10": 0.348, "rev-vdW-DF2": 0.352, "PBEsol": 0.351, "HSE06": 0.239}, {"member": "Nb", "note": "Its own record lists a doubt.", "r²SCAN+rVV10": 0.686, "HSE06": 0.75}, {"member": "Mo", "note": "Its own record lists a doubt.", "r²SCAN+rVV10": 0.182, "HSE06": 0.126}, {"member": "Ru", "r²SCAN+rVV10": 0.875, "rev-vdW-DF2": 0.946, "PBEsol": 1.028, "HSE06": 0.858}, {"member": "Rh", "r²SCAN+rVV10": 0.774, "PBEsol": 0.869, "HSE06": 0.666}, {"member": "Pd", "r²SCAN+rVV10": 0.421, "rev-vdW-DF2": 0.387, "PBEsol": 0.502, "HSE06": 0.34}, {"member": "Ag", "r²SCAN+rVV10": 0.071, "rev-vdW-DF2": 0.059, "PBEsol": 0.075, "HSE06": 0.048}, {"member": "In", "note": "Its own record lists a doubt.", "r²SCAN+rVV10": 0.11, "rev-vdW-DF2": 0.067, "PBEsol": 0.083, "HSE06": 0.129}, {"member": "Sn", "note": "Its own record lists a doubt.", "r²SCAN+rVV10": 0.195, "HSE06": 0.177}, {"member": "Sb", "note": "Its own record lists a doubt.", "rev-vdW-DF2": 0.176, "PBEsol": 0.236}, {"member": "Hf", "note": "Its own record lists a doubt, and the adatom is only metastable on the surface. A rearranged structure has an adsorption energy of -4.61 eV in r²SCAN+rVV10.", "PBEsol": 0.609}, {"member": "Os", "r²SCAN+rVV10": 1.462, "rev-vdW-DF2": 1.427, "PBEsol": 1.591, "HSE06": 1.38}, {"member": "Ir", "r²SCAN+rVV10": 1.087, "rev-vdW-DF2": 1.058, "PBEsol": 1.165, "HSE06": 1.041}, {"member": "Pt", "r²SCAN+rVV10": 0.653, "rev-vdW-DF2": 0.589, "PBEsol": 0.698, "HSE06": 0.633}, {"member": "Au", "r²SCAN+rVV10": 0.078, "rev-vdW-DF2": 0.047, "PBEsol": 0.025, "HSE06": 0.07}, {"member": "Pb", "r²SCAN+rVV10": 0.16, "rev-vdW-DF2": 0.127, "PBEsol": 0.084, "HSE06": 0.148}, {"member": "Bi", "note": "Its own record lists a doubt.", "r²SCAN+rVV10": 0.024, "rev-vdW-DF2": 0.04, "PBEsol": 0.059, "HSE06": 0.005}]}, {"quantity": "adsorption energy, in eV", "methods_and_checks": ["Plane-wave PAW in the DFT code. Sites and paths were searched on a learned potential that was corrected to each member's first method, and were converged in every semilocal one, while any hybrid's values are single points. An adsorption energy is from the clean slab and the free atom, and is negative where the atom binds. Against 26 measured adsorption energies of metal atoms, nearly all on metals, r²SCAN+rVV10's median error is 26% (0.53 eV; always guessing the measured median gives 15%), and it binds too strongly in 21. That misses our mark of 10%."], "members": [{"member": "H", "note": "Its own record lists a doubt.", "r²SCAN+rVV10": -0.756, "rev-vdW-DF2": -0.797, "PBEsol": -0.786, "HSE06+D3(BJ)": -0.755}, {"member": "B", "note": "Its own record lists a doubt, and the adatom is only metastable on the surface. A rearranged structure has an adsorption energy of -3.44 eV in r²SCAN+rVV10.", "r²SCAN+rVV10": -2.795, "rev-vdW-DF2": -2.736, "PBEsol": -3.22, "HSE06+D3(BJ)": -2.867}, {"member": "C", "note": "Its own record lists a doubt, and the adatom is only metastable on the surface. A rearranged structure has an adsorption energy of -4.43 eV in r²SCAN+rVV10.", "r²SCAN+rVV10": -2.262, "rev-vdW-DF2": -2.362, "PBEsol": -2.893, "HSE06+D3(BJ)": -2.414}, {"member": "N", "note": "Its own record lists a doubt, and the adatom is only metastable on the surface. A rearranged structure has an adsorption energy of -2.65 eV in r²SCAN+rVV10.", "r²SCAN+rVV10": -1.121, "rev-vdW-DF2": -1.461, "PBEsol": -1.761, "HSE06+D3(BJ)": -1.051}, {"member": "O", "r²SCAN+rVV10": -3.399, "rev-vdW-DF2": -3.649, "PBEsol": -4.026, "HSE06+D3(BJ)": -3.211}, {"member": "F", "r²SCAN+rVV10": -1.388, "rev-vdW-DF2": -1.727, "PBEsol": -1.902, "HSE06+D3(BJ)": -1.128}, {"member": "Na", "note": "Its own record lists a doubt.", "r²SCAN+rVV10": -1.397, "rev-vdW-DF2": -1.14, "PBEsol": -1.118, "HSE06+D3(BJ)": -1.549}, {"member": "Al", "note": "Its own record lists a doubt.", "r²SCAN+rVV10": -1.529, "rev-vdW-DF2": -1.52, "PBEsol": -1.668}, {"member": "Si", "note": "Its own record lists a doubt.", "r²SCAN+rVV10": -1.523, "rev-vdW-DF2": -1.531, "PBEsol": -1.775, "HSE06+D3(BJ)": -1.662}, {"member": "P", "r²SCAN+rVV10": -0.777, "rev-vdW-DF2": -0.927, "PBEsol": -1.03, "HSE06+D3(BJ)": -0.873}, {"member": "S", "r²SCAN+rVV10": -2.025, "rev-vdW-DF2": -2.114, "PBEsol": -2.331, "HSE06+D3(BJ)": -2.076}, {"member": "Cl", "r²SCAN+rVV10": -0.847, "rev-vdW-DF2": -0.978, "PBEsol": -1.025, "HSE06+D3(BJ)": -0.802}, {"member": "Ti", "note": "Its own record lists a doubt, and the adatom is only metastable on the surface. A rearranged structure has an adsorption energy of -3.06 eV in r²SCAN+rVV10.", "r²SCAN+rVV10": -2.413, "rev-vdW-DF2": -2.832, "PBEsol": -3.161, "HSE06+D3(BJ)": -2.356}, {"member": "V", "note": "Its own record lists a doubt.", "r²SCAN+rVV10": -2.42, "HSE06+D3(BJ)": -2.173}, {"member": "Cr", "note": "Its own record lists a doubt.", "r²SCAN+rVV10": -1.37, "HSE06+D3(BJ)": -1.368}, {"member": "Mn", "note": "Its own record lists a doubt.", "r²SCAN+rVV10": -1.05, "rev-vdW-DF2": -1.152, "PBEsol": -1.659, "HSE06+D3(BJ)": -0.914}, {"member": "Fe", "r²SCAN+rVV10": -2.067, "rev-vdW-DF2": -2.283, "PBEsol": -2.873, "HSE06+D3(BJ)": -1.181}, {"member": "Ni", "note": "Its own record lists a doubt.", "r²SCAN+rVV10": -3.271, "rev-vdW-DF2": -3.424, "PBEsol": -4.042, "HSE06+D3(BJ)": -2.423}, {"member": "Cu", "r²SCAN+rVV10": -1.78, "rev-vdW-DF2": -1.4, "PBEsol": -1.797, "HSE06+D3(BJ)": -1.463}, {"member": "Zn", "r²SCAN+rVV10": -0.192, "rev-vdW-DF2": -0.163, "PBEsol": -0.158, "HSE06+D3(BJ)": -0.418}, {"member": "Ga", "note": "Its own record lists a doubt.", "r²SCAN+rVV10": -1.368, "rev-vdW-DF2": -1.335, "PBEsol": -1.447, "HSE06+D3(BJ)": -1.555}, {"member": "Ge", "note": "Its own record lists a doubt.", "r²SCAN+rVV10": -1.347, "rev-vdW-DF2": -1.347, "PBEsol": -1.444, "HSE06+D3(BJ)": -1.444}, {"member": "Y", "note": "Its own record lists a doubt.", "r²SCAN+rVV10": -2.577, "rev-vdW-DF2": -2.476, "PBEsol": -2.709, "HSE06+D3(BJ)": -2.724}, {"member": "Zr", "note": "Its own record lists a doubt, and the adatom is only metastable on the surface. A rearranged structure has an adsorption energy of -4.21 eV in r²SCAN+rVV10.", "r²SCAN+rVV10": -2.912, "rev-vdW-DF2": -3.357, "PBEsol": -3.685, "HSE06+D3(BJ)": -3.278}, {"member": "Nb", "note": "Its own record lists a doubt.", "r²SCAN+rVV10": -2.633, "HSE06+D3(BJ)": -2.857}, {"member": "Mo", "note": "Its own record lists a doubt.", "r²SCAN+rVV10": -1.141, "HSE06+D3(BJ)": -1.384}, {"member": "Ru", "r²SCAN+rVV10": -2.841, "rev-vdW-DF2": -3.191, "PBEsol": -3.76, "HSE06+D3(BJ)": -2.693}, {"member": "Rh", "r²SCAN+rVV10": -2.976, "rev-vdW-DF2": -3.281, "PBEsol": -3.848, "HSE06+D3(BJ)": -2.719}, {"member": "Pd", "r²SCAN+rVV10": -2.643, "rev-vdW-DF2": -2.337, "PBEsol": -2.782, "HSE06+D3(BJ)": -2.274}, {"member": "Ag", "r²SCAN+rVV10": -0.865, "PBEsol": -0.823, "HSE06+D3(BJ)": -0.851}, {"member": "In", "note": "Its own record lists a doubt.", "r²SCAN+rVV10": -1.342, "rev-vdW-DF2": -1.291, "PBEsol": -1.298, "HSE06+D3(BJ)": -1.59}, {"member": "Sn", "note": "Its own record lists a doubt.", "r²SCAN+rVV10": -1.187, "rev-vdW-DF2": -1.21, "PBEsol": -1.21, "HSE06+D3(BJ)": -1.359}, {"member": "Sb", "note": "Its own record lists a doubt.", "r²SCAN+rVV10": -0.278, "rev-vdW-DF2": -0.496, "PBEsol": -0.471, "HSE06+D3(BJ)": -0.486}, {"member": "Hf", "note": "Its own record lists a doubt, and the adatom is only metastable on the surface. A rearranged structure has an adsorption energy of -4.61 eV in r²SCAN+rVV10.", "r²SCAN+rVV10": -2.996, "rev-vdW-DF2": -2.901, "PBEsol": -3.357, "HSE06+D3(BJ)": -2.972}, {"member": "Ta", "note": "Its own record lists a doubt, and the adatom is only metastable on the surface. A rearranged structure has an adsorption energy of -5.38 eV in r²SCAN+rVV10.", "r²SCAN+rVV10": -3.084, "rev-vdW-DF2": -3.133, "PBEsol": -3.667, "HSE06+D3(BJ)": -3.047}, {"member": "W", "note": "Its own record lists a doubt, and the adatom is only metastable on the surface. A rearranged structure has an adsorption energy of -4.42 eV in r²SCAN+rVV10.", "r²SCAN+rVV10": -1.88, "HSE06+D3(BJ)": -2.098}, {"member": "Re", "note": "Its own record lists a doubt, and the adatom is only metastable on the surface. A rearranged structure has an adsorption energy of -3.39 eV in r²SCAN+rVV10.", "r²SCAN+rVV10": -1.972, "rev-vdW-DF2": -2.231, "PBEsol": -2.829, "HSE06+D3(BJ)": -1.769}, {"member": "Os", "r²SCAN+rVV10": -2.911, "rev-vdW-DF2": -3.126, "PBEsol": -3.794, "HSE06+D3(BJ)": -2.81}, {"member": "Ir", "r²SCAN+rVV10": -3.192, "rev-vdW-DF2": -3.451, "PBEsol": -4.089, "HSE06+D3(BJ)": -3.084}, {"member": "Pt", "r²SCAN+rVV10": -3.106, "rev-vdW-DF2": -3.079, "PBEsol": -3.607, "HSE06+D3(BJ)": -2.999}, {"member": "Au", "r²SCAN+rVV10": -1.042, "rev-vdW-DF2": -0.905, "PBEsol": -1.015, "HSE06+D3(BJ)": -0.94}, {"member": "Pb", "r²SCAN+rVV10": -1.11, "rev-vdW-DF2": -1.165, "PBEsol": -1.124, "HSE06+D3(BJ)": -1.31}, {"member": "Bi", "note": "Its own record lists a doubt.", "r²SCAN+rVV10": -0.324, "rev-vdW-DF2": -0.416, "PBEsol": -0.335, "HSE06+D3(BJ)": -0.56}]}]}